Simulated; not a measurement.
{"material": "amorphous Zr₆₂Nb₂₂P₁₀Si₆", "nominal_atomic_percent": {"Nb": 22.0, "P": 10.0, "Si": 6.0, "Zr": 62.0}, "how_its_cells_were_made": "The learned potential PET-MAD-S 1.6 cooled 6 melts of about 100 atoms (starting temperature 2400 to 2800 K) at 26 to 31 K/ps, with its pressure corrected to DFT's, to 45% of their starting temperature, and then to 300 K in a few ps. VASP, in r²SCAN at one k-point, without spin, then relaxed each glass's atoms and volume at 0 K. So fast a quench leaves more disorder than a real glass has, and the composition may really crystallise or unmix.", "cells": 6, "density": {"method": "The volume that VASP's r²SCAN gave after the learned potential's quench.", "known_error": "Against 31 measured amorphous metals it was 3% high on average, and its root-mean-square error in a change was 9%.", "g_per_cm3": 6.63}, "resistivity": {"method": "Calculated by the Kubo–Greenwood formula, in r²SCAN without spin, by our plane-wave PAW DFT code, at 500 eV on a shifted 3×3×3 mesh. The formula's delta function is broadened to a half-width of 0.1 eV at 1/e of its height. The cells' conductivities are averaged over the axes and then over the cells. The structure is VASP's relaxed one, with no thermal motion, so the temperature enters only by the Fermi function. Spin–orbit coupling, localisation beyond the cell, and a real sample's impurities, voids and surfaces are left out.", "known_error": "It narrowly missed our bar on 93 measured amorphous metals with under 40% of Mn, Fe and Co. It was about 10% low on average, and the root-mean-square error of the logarithm was 26% (32% among films), against 53% for one constant. By a split made afterwards, the 71 that are based on transition metals give 21% against 28%, with 83% of clearly different pairs in the right order, where our bar is 85%. All ten that measure over 300 µΩ cm came out at 0.4 to 0.7 of that. Only one of the 93 held nitrogen, and none was a boride or phosphide of an early transition metal.", "numerical_tests": "In tests on other cells, a 4×4×4 mesh moved seven resistivities by −2 to +7%. In PBEsol, 200 atoms moved three glasses' by about 1%, and raised a better conductor's by 19%. Our own sum on VASP's matrix elements agreed within 3% in three cells, in r²SCAN and PBEsol.", "cautions": ["Some of these results are doubtful; see the notes after them."], "at_300_k_microohm_cm": 168.0, "its_standard_error_over_the_cells": 4.0, "by_cell_microohm_cm": {"1": 167.0, "2": 168.0, "3": 166.0, "4": 175.0, "5": 153.0, "6": 179.0}, "at_other_broadenings_microohm_cm": {"0.05 eV": 172.0, "0.2 eV": 162.0, "0.4 eV": 154.0}, "notes_on_the_results": {"cautions": ["In cells 1, 2 and 4, the program found no broadening at which the conductivity is level at 300 K.", "Among the checked alloys that were calculated at 100 to 200 µΩ cm, one constant did as well as this method (22%), so a small difference from another such alloy may not be real."]}}, "thermal_conductivity": {"method": "The electrons' part is from the same Kubo–Greenwood sums, in r²SCAN without spin, by our plane-wave PAW DFT code. The vibrations' part is by the harmonic theory of Allen and Feldman, in r²SCAN without spin, by our plane-wave PAW DFT code. That relaxed the atoms of cells 1 and 2 again, and found the force constants by perturbation theory, at 500 eV and Γ with the levels smeared by 0.2 eV. They were interpolated to 4×4×4 wavevectors, and the theory's delta function was given a standard deviation of 0.5 to 0.51 meV. The structure is frozen at every temperature. Anharmonicity and the long free paths of sound waves are left out.", "known_error": "It failed our check on 17 totals from laboratories, with a root-mean-square error of the logarithm of 44%, against 42% for a guess from one resistivity for all. Without one paper's three Fe–Sn films, whose values are indirect, those are 27 and 39%. By a split made afterwards, the seven non-magnetic ones, all bulk glasses of Zr or Pd, give 9 and 15%, but are too few to judge by. The electrons' part has the resistivity's error. In five non-magnetic glasses the vibrations' part was 0.4 to 0.8 of what the measured total leaves after the Wiedemann–Franz law. Only room temperature was compared.", "total_at_300_k_w_per_m_k": 5.02, "electrons_part_at_300_k_w_per_m_k": 4.45, "their_lorenz_number_v2_per_k2": 2.49e-08, "vibrations_part_at_300_k_w_per_m_k": 0.57, "total_by_temperature_w_per_m_k": {"100 K": 1.91, "150 K": 2.72, "200 K": 3.49, "250 K": 4.26, "300 K": 5.02, "400 K": 6.56, "500 K": 8.12, "600 K": 9.71}}, "thermopower": {"method": "The same Kubo–Greenwood sums, in r²SCAN without spin, by our plane-wave PAW DFT code.", "known_error": "It isn't converged in the mesh or the broadening, and halving or doubling that flipped its sign in about a third of 270 alloys. In three papers' nine glasses, eight of them based on Ca or Ga, its sign was right, and its root-mean-square error was 4 µV/K, against 6 for guessing zero. It didn't follow their changes with composition.", "at_300_k_microvolt_per_k": 2.3, "its_standard_error_over_the_cells": 1.0, "at_other_broadenings_microvolt_per_k": {"0.05 eV": 4.6, "0.2 eV": 1.2}}, "density_of_states": {"method": "Our sums over the same levels, in r²SCAN without spin, by our plane-wave PAW DFT code, each broadened by exp(−x²/s²) with s = 0.15 eV, and counting both spins.", "known_error": "It wasn't checked against measurements. A measured Sommerfeld coefficient is larger than the bare one, by the electrons' coupling to vibrations and spins.", "at_the_fermi_level_per_ev_and_atom": 0.89, "bare_sommerfeld_coefficient_mj_per_k2_and_mole_of_atoms": 2.1, "by_depth_below_the_fermi_level_per_ev_and_atom": {"0.5 eV": 1.11, "1 eV": 1.16, "1.5 eV": 1.12, "2 eV": 1.0, "2.5 eV": 0.84, "3 eV": 0.52, "3.5 eV": 0.41, "4 eV": 0.39, "4.5 eV": 0.44, "5 eV": 0.41, "5.5 eV": 0.11, "6 eV": 0.0, "6.5 eV": 0.0, "7 eV": 0.0, "7.5 eV": 0.0, "8 eV": 0.1}}, "thermodynamics": {"method": "Our harmonic sums over the modes of cells 1 and 2, in r²SCAN without spin, by our plane-wave PAW DFT code, at constant volume and with no part for electrons or spins.", "known_error": "They weren't checked against measurements. They leave out anharmonicity, expansion, the glass transition and the configurational entropy.", "heat_capacity_j_per_g_k": {"100 K": 0.197, "150 K": 0.244, "200 K": 0.267, "250 K": 0.279, "300 K": 0.287, "400 K": 0.294, "500 K": 0.298, "600 K": 0.3}, "vibrational_entropy_at_300_k_j_per_k_and_mole_of_atoms": 34.6, "zero_point_energy_mev_per_atom": 30.7}, "run_times": ["r²SCAN ground state and Kubo–Greenwood sums in our DFT code, 6 runs (100 atoms): 291 to 322 s each on 16 vCPUs (AMD EPYC).", "r²SCAN relaxation, perturbation theory and Allen–Feldman sums in our DFT code, 2 runs (100 atoms): 3,039 to 3,407 s each on 16 vCPUs (AMD EPYC)."]}